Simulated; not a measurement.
{"formula": "Y3TaO7", "space_group": "C222_1", "property": "Bader charges", "method": {"name": "r²SCAN, with Bader's analysis of the density", "program": "our DFT code", "known_error": "In our tests on over 100 crystals, our DFT code's and VASP's mean charges of an element differed by 0.01 e in the median, and by about 0.3 e at most, in perchlorates, where our DFT code's match a calculation with all the electrons."}, "notes": ["Sites are numbered by element in the order of the structure's list, and are given only where an element's atoms differ by 0.05 e or more.", "A Bader charge is not an oxidation state: in a salt it's usually smaller, and in an alloy it also counts how the atoms share the space.", "Our own script averages the atoms' charges, and gives any maximum of the density on a bond between two like atoms of a non-metal or metalloid to those atoms.", "The values leave out spin–orbit coupling.", "The remaining notes are on the crystal's structure and ground state.", "In a wide-gap oxide of Ti, V, Nb, Ta, Mo or W, the gap in r²SCAN is typically 0 to 15% below the measured edge of absorption, by our tests."], "structure": {"cell": {"a": 7.506, "b": 10.491, "c": 7.431}, "sites": [["Y", "4a", -0.0327, 0, 0], ["Y", "8c", 0.2328, 0.2675, 0.2579], ["Ta", "4a", 0.4982, 0, 0], ["O", "4b", 0, 0.1396, 0.25], ["O", "4b", 0, 0.4331, 0.25], ["O", "4b", 0, 0.8711, 0.25], ["O", "8c", 0.1803, 0.3717, 0.5423], ["O", "8c", 0.2046, 0.3772, 0.9755]], "relaxed_in": "r²SCAN", "starting_structure": "a measured one from the Crystallography Open Database"}, "values": {"mean_charges_e": {"Y": 2.26, "Ta": 3.04, "O": -1.4}, "charges_of_unlike_sites_e": {"O1": -1.45, "O2": -1.36, "O3": -1.48, "O4": -1.36, "O5": -1.4}, "mean_basin_volumes_Å3": {"Y": 12.5, "Ta": 8.9, "O": 14.3}}, "ground_state": {"method": "r²SCAN", "program": "our DFT code", "energy_above_hull_meV_per_atom": 0, "magnetic_order": "none"}, "run_times": {"this_property": ["Our DFT code, r²SCAN single point with Bader charges (22 atoms, 128 k-points): 52 s on 4 vCPUs (Intel Xeon)."]}}